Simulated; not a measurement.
{"formula": "KIn3Cr2O8(OH)6", "space_group": "R-3m", "property": "orbital make-up of the electronic states", "method": {"name": "r²SCAN, with Löwdin's projections of the states", "program": "our DFT code", "known_error": "In our tests on 61 crystals, our DFT code and VASP agreed within 0.05 eV on a centre and 1 point on a share nine times in ten, but another choice of orbitals often changes a share by 10 to 60% of itself, and typically moves a centre by 0.1 eV, or by 0.3 for an early metal's d and 0.7 for a metal's p."}, "notes": ["Our DFT code projects the states on free atoms' orbitals, made orthogonal by Löwdin's method, and our own script averages over energy, so counts and shares are approximate.", "A shell's centre is the mean energy of the middle 80% of its filled states, over all its element's atoms, and its marks are the means around their 10% and 90% points. Its count includes its share of the bonds, so a formally empty shell has one too.", "What a shell has below the lowest energy that is counted, as in the 2s bands of N, O and F, is left out, so its count can be short.", "Energies are from the valence-band top, and states are counted down to −12 eV, or −17 for K 3p and In 5s. A shell may have gaps between its marks, so its centre is a mean and needn't be a level. Weight in a distant band can pull a mark far out, and the centre too.", "The shares of the highest filled and the lowest empty state are means over any states that are degenerate with them. Those within 0.3 eV can differ, since a flatter band nearby can outweigh that state.", "The rest of the states lies in shells that aren't named, such as most elements' outer s, or in no orbital, as between the atoms. Most metals' empty p shells aren't projected on, so their neighbours' counts and shares take in part of that weight.", "These states are calculated without spin–orbit coupling, which would split In 5p.", "The remaining notes are on the crystal's structure and ground state.", "In a chromate or an alkali metal's vanadate, the gap in r²SCAN can be too wide, as four were by 15 to 23% in our tests."], "structure": {"cell": {"a": 7.824, "c": 17.673}, "sites": [["K", "3a", 0, 0, 0], ["In", "9d", 0.5, 0, 0.5], ["Cr", "6c", 0, 0, 0.3169], ["O", "6c", 0, 0, 0.4087], ["O", "18h", 0.1139, 0.8861, 0.7157], ["O", "18h", 0.127, 0.873, 0.1327], ["H", "18h", 0.1385, 0.8615, 0.5519]], "relaxed_in": "r²SCAN", "starting_structure": "a calculated one from the Materials Cloud three-dimensional crystals database, as copied in the data set Massive Atomic Diversity"}, "values": {"filled_shells": {"K 3p": {"electrons_per_atom": 6.0, "centre_eV": -10.58, "lower_mark_eV": -10.6, "upper_mark_eV": -10.6}, "In 5s": {"electrons_per_atom": 0.5, "centre_eV": -5.27, "lower_mark_eV": -6.1, "upper_mark_eV": -2.9}, "In 5p": {"electrons_per_atom": 0.7, "centre_eV": -3.51, "lower_mark_eV": -5.7, "upper_mark_eV": -1.4}, "Cr 3d": {"electrons_per_atom": 3.9, "centre_eV": -3.61, "lower_mark_eV": -4.5, "upper_mark_eV": -2.7}, "O 2p": {"electrons_per_atom": 4.8, "centre_eV": -2.22, "lower_mark_eV": -5.1, "upper_mark_eV": -0.5}, "H 1s": {"electrons_per_atom": 0.3, "centre_eV": -5.23, "lower_mark_eV": -6.2, "upper_mark_eV": -3.9}}, "shares_within_0.3_eV_of_the_valence_band_top_percent": {"O 2p": 98, "the rest": 2}, "shares_within_0.3_eV_of_the_conduction_band_bottom_percent": {"Cr 3d": 53, "O 2p": 39, "In 5p": 2, "In 5s": 1, "H 1s": 1, "the rest": 5}, "shares_of_the_highest_filled_state_percent": {"O 2p": 96, "the rest": 4}, "shares_of_the_lowest_empty_state_percent": {"Cr 3d": 54, "O 2p": 35, "In 5p": 5, "H 1s": 1, "In 5s": 1, "the rest": 5}}, "ground_state": {"method": "r²SCAN", "program": "our DFT code", "energy_above_hull_meV_per_atom": 0, "magnetic_order": "none"}, "notes_on_the_results": {"notes": ["The highest energy at which K 3p holds most of the states is −10.56 eV, and the next band begins 4.25 eV above that."]}, "run_times": {"this_property": ["Our DFT code, r²SCAN single point with density of states (26 atoms, 4×4×4 k-mesh, 9×9×9 k-mesh for the density of states): 20 s on 16 vCPUs (AMD EPYC)."]}}